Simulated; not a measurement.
{"material": "Two layers of WSi₂N₄, parallel, under a vertical pressure of 8 GPa", "series": ["Two layers of WSi₂N₄, parallel: the vertical pressure changes"], "method": "Plane-wave PAW DFT in VASP, with static nuclei and a dipole correction, for a free-standing stack. It's relaxed in r²SCAN+rVV10 at 550 eV and 15×15 k-points, and again in each of rev-vdW-DF2, optB86b-vdW and LDA, on that method's own lattice. The lattice is the lone layer's. HSE06-D3(BJ) gives single points on the r²SCAN+rVV10 structures, at 450 eV and 6×6 k-points. Levels are generalised Kohn–Sham ones, on the mesh and the lines of symmetry, or for HSE06 on its mesh and at the main method's edges and valleys. Spin–orbit coupling is left out unless it's named, and starts with spin were tried in r²SCAN+rVV10. Each layer's type of structure is assumed, and it may never have been made in that form. The whole upper layer is shifted along the cell's long diagonal, and at each shift only its mean place in the plane is held. Each stacking keeps its symmetry, which in the hollows is threefold. Barriers and stresses are read from a Fourier series through those energies and slopes. The pressure is a constant force on the outermost atoms, whose work the energies include. Real bilayers switch by moving their walls, so the barrier gives no coercive field. The FFT grids are set by hand, so that compared runs share them, and VASP warns wherever one is under its accurate size.", "definitions": "In the eclipsed stacking the facing anions lie over each other, and the hollow ones are a third and two thirds of the cell's long diagonal from it. A stacking's letters are its planes' sites from the bottom, with capitals for the anions and a space between layers. Two layers are parallel if the sites run the same way from the first plane of each to its second. The binding energy is against the layers alone on the same lattice, per area of one interface, and a spacing is between the facing planes of atoms. The potential's step is the electrostatic potential in the vacuum above less that below, and so is positive where the dipole points up. An electron's vacuum level is that much higher below than above. The polarisation is the dipole per area, which is ε₀ times the step. The moved electrons are those that cross the middle of a gap as the layers are put together.", "known_errors": ["Against measurements, r²SCAN+rVV10's mean absolute error, as a share of their mean, is 16% for the steps of BN's and four dichalcogenides' parallel stacks of 2 to 6 layers (chiefly Wang et al., arXiv:2108.07659, and Cao et al., arXiv:2407.20303; 14 values, mostly too low; 18% in changes between like cases, with 13 of 16 the right way; mark met); 2.8% for a BN bilayer's steps up to 1.7 GPa (arXiv:2609.30491; 5 values, mostly too high; 13% in changes between like cases, with 10 of 10 the right way; mark met); 6% for the splittings at K between the layers of WSe₂ (2 values; 36% in changes between like cases, with 1 of 1 the right way; mark met); 7% for bilayers' shear modes (10 values, mostly too low; 29% in changes between like cases, with 4 of 4 the right way; mark met); 6% for their breathing modes (7 values, mostly too low; 48% in changes between like cases, with 5 of 5 the right way; mark met); 51% for a shear wall's width in WS₂ (Weston et al., arXiv:1911.12664, who don't define it; 1 value, too high; mark missed); 0.3% for hexagonal layers' lattice constants, against their bulk crystals' (11 values, mostly too high; 2.2% in changes between like cases, with 53 of 53 the right way; mark met); 1.6% for the distances between layers' middles, against their bulk crystals' (13 values, mostly too high; 3.4% in changes between like cases, with 67 of 67 the right way; mark met). The marks are our own, and were set beforehand.", "Barriers and binding energies weren't checked against measurements. In an early sample of these bilayers, the bridge's energy differs from the RPA's by 6% (40 cases, and 30% at worst) in r²SCAN+rVV10, and by 77% (40 cases, mostly above, and 124% at worst) in HSE06-D3(BJ). Neither the RPA nor HSE06-D3(BJ) has its own spacings, on which that energy depends steeply.", "The LDA has no long-range dispersion. Its binding energies in an early sample of bilayers differ from r²SCAN+rVV10's by 34% (144 cases, mostly below, and 50% at worst).", "In an early sample, Quantum ESPRESSO differs from VASP by 7% (47 cases, mostly below, and at worst −9.9 against +1.9 mV) in the step, and 11% (56 cases, mostly below, and 18% at worst) in the bridge's energy. Each such percentage is the sum of the differences' sizes over the sum of the values'. A later case can differ by more than the sample's worst.", "A Janus layer's own step differs between the codes through Quantum ESPRESSO's potentials, which were made for PBE. In one MoSSe layer its step is 11% under VASP's with PseudoDojo's and 5% over with SG15's, while harder potentials move VASP's by under 2%.", "Band edges and gaps weren't checked against measurements. These methods' gaps, HSE06's included, are usually under a free layer's quasiparticle gap."], "layers_from_the_bottom": [{"layer": "WSi₂N₄", "structure": "of MoSi₂N₄'s type", "r²SCAN+rVV10": {"own_lattice_constant_A": 2.895, "strain_percent": 0.0, "size_of_its_own_step_V": 0.0}}], "symmetry": "The two hollow stackings are each other's mirror images, with the same energy and opposite dipoles. So only the first is listed, and the bridge and the eclipsed stacking have no vertical dipole.", "lattice_constant_A": {"r²SCAN+rVV10": 2.895, "rev-vdW-DF2": 2.909, "optB86b-vdW": 2.908, "LDA": 2.885}, "stackings": {"first hollow": {"sites": "AbBcBbA BcCaCcB", "spacing_A": {"r²SCAN+rVV10": 2.6, "rev-vdW-DF2": 2.578, "optB86b-vdW": 2.575, "LDA": 2.542}, "potential's_step_mV": {"r²SCAN+rVV10": 339.4, "rev-vdW-DF2": 367.3, "optB86b-vdW": 369.0, "LDA": 399.5, "HSE06-D3(BJ)": 337.4}, "upward_force_left_on_the_upper_layer_eV_per_A_per_cell": {"HSE06-D3(BJ)": -0.132}, "electrons_moved_up_1e12_per_cm2": {"r²SCAN+rVV10": [-8.13]}, "rise_of_the_mean_potential_at_the_atoms_between_the_layers_mV": {"r²SCAN+rVV10": 330.9, "rev-vdW-DF2": 358.4, "rev-vdW-DF2 with spin–orbit coupling": 358.3, "optB86b-vdW": 360.1, "LDA": 389.2, "HSE06": 329.0}, "shear_mode_of_rigid_layers_per_cm": {"r²SCAN+rVV10": 26.9, "rev-vdW-DF2": 26.8, "optB86b-vdW": 26.9, "LDA": 27.5}, "breathing_mode_of_rigid_layers_per_cm": {"r²SCAN+rVV10": 53.2, "rev-vdW-DF2": 52.4, "optB86b-vdW": 52.5, "LDA": 52.3}, "gap_eV": {"r²SCAN+rVV10": 1.78, "rev-vdW-DF2": 1.568, "rev-vdW-DF2 with spin–orbit coupling": 1.543, "optB86b-vdW": 1.57, "LDA": 1.518, "HSE06": 2.254}, "valence_and_conduction_edges_against_the_vacuum_above_eV": {"r²SCAN+rVV10": [-4.672, -2.892], "rev-vdW-DF2": [-4.775, -3.207], "rev-vdW-DF2 with spin–orbit coupling": [-4.792, -3.249], "optB86b-vdW": [-4.734, -3.164], "LDA": [-4.734, -3.215], "HSE06": [-5.009, -2.755]}, "their_places": {"r²SCAN+rVV10": ["Γ, with 97% and 3% on the layers from the bottom", "K, with 0% and 100% on the layers from the bottom"], "rev-vdW-DF2 with spin–orbit coupling": ["Γ, with 97% and 3% on the layers from the bottom", "K, with 0% and 100% on the layers from the bottom"], "HSE06": ["Γ, with 97% and 3% on the layers from the bottom", "K, with 0% and 100% on the layers from the bottom"]}}, "bridge": {"sites": "midway between the hollows", "energy_over_the_first_hollow_meV_per_cell": {"r²SCAN+rVV10": 38.82, "LDA": 39.85, "HSE06-D3(BJ)": 47.09}, "spacing_A": {"r²SCAN+rVV10": 2.669, "LDA": 2.616}, "upward_force_left_on_the_upper_layer_eV_per_A_per_cell": {"HSE06-D3(BJ)": -0.12}}, "eclipsed": {"sites": "AbBcBbA AbBcBbA", "energy_over_the_first_hollow_meV_per_cell": {"r²SCAN+rVV10": 219.86, "rev-vdW-DF2": 215.18, "optB86b-vdW": 216.22, "LDA": 212.89, "HSE06-D3(BJ)": 252.23}, "spacing_A": {"r²SCAN+rVV10": 3.004, "rev-vdW-DF2": 2.987, "optB86b-vdW": 2.983, "LDA": 2.974}, "upward_force_left_on_the_upper_layer_eV_per_A_per_cell": {"HSE06-D3(BJ)": -0.091}}}, "sliding_between_the_hollows": {"change_in_the_step_from_the_first_to_the_second_mV": {"r²SCAN+rVV10": -678.8, "rev-vdW-DF2": -734.6, "optB86b-vdW": -738.0, "LDA": -799.1, "HSE06-D3(BJ)": -674.9}, "half_the_change_in_polarisation_pC_per_m": {"r²SCAN+rVV10": 3.005, "rev-vdW-DF2": 3.252, "optB86b-vdW": 3.267, "LDA": 3.538, "HSE06-D3(BJ)": 2.988}, "methods_agree_on_that_change's_sign": "yes", "barrier_from_the_lower_hollow_meV_per_cell": {"r²SCAN+rVV10": 38.82, "LDA": 39.85}, "barrier_from_the_lower_hollow_meV_per_A2": {"r²SCAN+rVV10": 5.347, "LDA": 5.529}, "largest_shear_stress_out_of_the_lower_hollow_MPa": {"r²SCAN+rVV10": 1598.0, "rev-vdW-DF2": 1576.0, "optB86b-vdW": 1587.0, "LDA": 1656.0}}, "lone_wall_between_opposite_domains": {"model": "These are worked out from each method's sliding curve and the layer's stiffness, by the continuum Frenkel–Kontorova model of two flat sheets that share the strain, and not from a cell with a wall in it. A shear wall runs along the slip, and a tensile one across it. The width is the slip over its steepest gradient.", "layer's_C11_and_C12_N_per_m": {"r²SCAN+rVV10": [601.3, 168.4], "rev-vdW-DF2": [558.6, 156.1], "optB86b-vdW": [559.0, 156.9], "LDA": [579.2, 169.4]}, "shear_wall's_energy_eV_per_nm": {"r²SCAN+rVV10": 2.933, "rev-vdW-DF2": 2.822, "optB86b-vdW": 2.829, "LDA": 2.888}, "shear_wall's_width_nm": {"r²SCAN+rVV10": 4.2, "rev-vdW-DF2": 4.09, "optB86b-vdW": 4.07, "LDA": 4.01}, "tensile_wall's_energy_eV_per_nm": {"r²SCAN+rVV10": 4.888, "rev-vdW-DF2": 4.702, "optB86b-vdW": 4.717, "LDA": 4.855}, "tensile_wall's_width_nm": {"r²SCAN+rVV10": 7.0, "rev-vdW-DF2": 6.81, "optB86b-vdW": 6.79, "LDA": 6.73}}, "r²SCAN+rVV10_along_the_long_diagonal": {"shift_from_the_eclipsed_stacking_A": [0.0, 0.836, 1.672, 2.089, 2.507], "energy_meV_per_cell": [219.86, 116.74, 0.0, 20.71, 38.82], "spacing_A": [3.004, 2.791, 2.6, 2.634, 2.669], "potential's_step_mV": [0.0, 97.0, 339.4, 239.6, 0.0]}, "r²SCAN+rVV10_structure_in_the_first_hollow": {"cell_A": [[2.5073, -1.4476, 0.0], [2.5073, 1.4476, 0.0], [0.0, 0.0, 32.0]], "fractional_positions": {"N": "0.0000 0.0000 0.2443; 0.3333 0.3333 0.3129; 0.3333 0.3333 0.3907; 0.0000 0.0000 0.4593; 0.3333 0.3333 0.5406; 0.6667 0.6667 0.6093; 0.6667 0.6667 0.6871; 0.3333 0.3333 0.7557", "Si": "0.3333 0.3333 0.2591; 0.3333 0.3333 0.4445; 0.6667 0.6667 0.5555; 0.6667 0.6667 0.7409", "W": "0.6667 0.6667 0.3518; 0.0000 0.0000 0.6482"}}, "run_times": ["r²SCAN+rVV10 relaxation in VASP, 7 runs (7 to 14 atoms): 114 to 1,291 s each on 16 vCPUs (AMD EPYC, Intel Xeon).", "r²SCAN+rVV10 relaxation in VASP, 4 runs (14 atoms): 664 to 1,926 s each on 32 vCPUs (AMD EPYC).", "r²SCAN+rVV10 single point and bands in VASP (14 atoms): 357 s on 32 vCPUs (AMD EPYC).", "r²SCAN+rVV10 single points in VASP (14 atoms): 1,339 s on 16 vCPUs (Intel Xeon).", "rev-vdW-DF2 relaxation in VASP, 2 runs (7 atoms): 73 to 322 s each on 8 vCPUs (AMD EPYC).", "rev-vdW-DF2 relaxation in VASP, 8 runs (7 to 14 atoms): 170 to 1,944 s each on 16 vCPUs (AMD EPYC, Intel Xeon).", "rev-vdW-DF2 single point and bands in VASP (14 atoms): 191 s on 32 vCPUs (AMD EPYC).", "rev-vdW-DF2 single point and bands with spin–orbit coupling in VASP (14 atoms): 1,024 s on 32 vCPUs (AMD EPYC).", "rev-vdW-DF2 single points in VASP (14 atoms): 586 s on 16 vCPUs (AMD EPYC).", "optB86b-vdW relaxation in VASP, 2 runs (7 atoms): 78 to 283 s each on 8 vCPUs (AMD EPYC).", "optB86b-vdW relaxation in VASP, 7 runs (7 to 14 atoms): 262 to 1,722 s each on 16 vCPUs (AMD EPYC, Intel Xeon).", "optB86b-vdW single point and bands in VASP (14 atoms): 185 s on 32 vCPUs (AMD EPYC).", "optB86b-vdW single points in VASP (14 atoms): 728 s on 16 vCPUs (AMD EPYC).", "LDA relaxation in VASP, 2 runs (7 atoms): 40 to 152 s each on 8 vCPUs (AMD EPYC, Intel Xeon).", "LDA relaxation in VASP, 7 runs (7 to 14 atoms): 121 to 971 s each on 16 vCPUs (AMD EPYC, Intel Xeon).", "LDA single point and bands in VASP (14 atoms): 122 s on 32 vCPUs (AMD EPYC).", "LDA single points in VASP (14 atoms): 716 s on 16 vCPUs (AMD EPYC).", "HSE06-D3(BJ) single point in VASP, 3 runs (14 atoms): 652 to 1,582 s each on 32 vCPUs (AMD EPYC).", "r²SCAN+rVV10 single points with spin in VASP (14 atoms): 1,433 s on 16 vCPUs (AMD EPYC).", "r²SCAN+rVV10 single points of the layers, together and alone, in VASP (14 atoms): 340 s on 16 vCPUs (AMD EPYC)."]}